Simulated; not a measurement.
{"material": "amorphous SiO₂/largely crystalline HfO₂ with an oxide layer of 75% Y and 25% Sr", "family": "dipole layers between amorphous silica and largely crystalline hafnia", "design": {"dopant": "Sr", "codopant": "Y", "share": 75}, "added_cations_1e14_per_cm2": {"Sr": 1.81, "Y": 5.44}, "method": "Learned potentials made this structure. NEP89 quenched the two films, and PET-MAD relaxed them, and then, with every mass set to 25 u, melted the middle of the stack at 5000 K, held it at 3200 K for 4.5 ps, cooled it to 1400 K in 9 ps and then to 100 K, and relaxed it. r²SCAN at 500 eV (PAW, Γ point, dipole correction) then relaxed it for up to 12 steps, towards 0.12 eV/Å. Atoms tagged 0 stayed where the potentials put them, and those tagged 2 moved as one body. The undoped stacks' and crystalline oxides' values were calculated beforehand in the DFT code, with the same PAW files. A threshold shift is the vacuum step of a blank, which is the same stack with a layer of HfO₂, less this stack's.", "check_against_measurements": "This method missed its check: for six elements, differences between mean shifts were 0.32 V off, where 0.25 was allowed and predicting no change gives 0.44. That supports a large change's direction, and not its size. The other quantities are unchecked. Measured with Sr alone, in other stacks: the most negative of five caps of unknown dose (Kirsch et al., Applied Physics Letters, 2008), whose shifts were 0.25 to 0.6 V in size (Sivasubramani et al., VLSI Symposium 2007). Measured with Y alone, in other stacks: −0.14 V for 0.1 nm of its oxide, and −0.22 V for 0.7 nm (Zheng et al., IEEE Transactions on Electron Devices, 2022).", "limits": "There is no silicon channel, gate metal or fixed charge, and the layer was put at the interface by hand. The potentials have no explicit long-range electrostatics. PET-MAD's energies favour large dipoles more than r²SCAN's do, so it probably exaggerates differences between layers. The slab's free faces can set its gap. The melt's height is fixed by an assumed volume for each oxide, which the added thickness mostly repeats.", "note": "This is one small glass. Its step scatters from glass to glass by 0.6 to 1.2 V, depending on the layer, so only the mean of many is a prediction. A state's shares are as the DFT code divides it among the atoms, and another division would give other shares.", "zero_of_the_shifts": "The blank only adds HfO₂ to HfO₂, which should shift nothing, yet its vacuum step lies 0.26 ± 0.05 V from that of the stack with no layer, for an unknown cause. So the zero of these shifts is unsure by about that much, and those from the blank were mostly more negative than the measured ones.", "threshold_shift_of_all_cells_V": {"mean": -0.587, "standard_error": 0.08, "cells": 128, "mean_from_the_stack_with_no_layer": -0.322}, "r2SCAN": {"vacuum_step_hafnia_less_silica_eV": 0.287, "slab_gap_eV": 3.614, "highest_filled_state_shares": {"Si": 0.0, "O": 0.95, "Hf": 0.05, "Y": 0.0, "Sr": 0.0}, "lowest_empty_state_shares": {"Si": 0.32, "O": 0.6, "Hf": 0.0, "Y": 0.08, "Sr": 0.01}, "threshold_shift_V": -1.535, "largest_force_left_eV_per_angstrom": 0.131, "dopants": {"Sr": {"effective_coordination_number": 5.02, "oxygen_bond_angstrom": 2.551, "share_of_its_oxygens_on_Si": 0.55, "share_of_its_oxygens_on_Hf": 0.55}, "Y": {"effective_coordination_number": 5.26, "oxygen_bond_angstrom": 2.269, "share_of_its_oxygens_on_Si": 0.43, "share_of_its_oxygens_on_Hf": 0.52}}, "Si_O_Si_bridges": 43, "oxygens_on_one_Si": 10, "O_O_bonds": 0}, "structure_from_the_learned_potentials": {"cell_angstrom": [10.5, 10.5, 29.0], "elements": "Si O O O O O O Si O Si O O Si O Si Si O O O O O O O Si O Si Si Si O Si O O Si O Si O O O Si Si O O O O O O Si Si O O O O O O Si Si O O O O O Si Si O O O O Si O Si O Si Hf O O Hf O O Hf Hf Hf O O Hf O O Hf O O O O O O Hf Hf O O Hf O O O O O O O O Hf O O Hf O O Hf Hf O O Hf O O O O O O Hf O Hf O O O Hf O O O Hf Hf Hf Hf O O O O O Hf Hf O O O Y Y Y O Sr O Y O Y Y O Sr O O O O", "tags": "1110101010101110100110010101011000111110100101100001110011010011010000012111122211122211212122121112111211122212212212112221211112122121212122221111111111111111111", "positions_angstrom": [[7.291, 4.591, 11.828], [8.892, 7.709, 16.463], [10.085, 5.725, 14.015], [4.388, 4.452, 6.07], [9.746, 10.487, 16.46], [7.135, 4.186, 6.003], [1.13, 0.526, 14.037], [8.097, 5.47, 6.378], [8.279, 5.956, 12.203], [2.338, 1.19, 5.814], [6.051, 1.148, 9.804], [5.652, 2.505, 7.447], [5.275, 7.651, 9.645], [6.761, 6.816, 9.89], [9.612, 9.034, 15.72], [0.326, 8.301, 8.439], [7.606, 9.127, 12.134], [5.387, 7.601, 8.048], [7.51, 8.94, 6.981], [4.542, 0.582, 11.907], [4.446, 0.832, 14.678], [2.685, 3.723, 7.782], [7.8, 0.941, 7.572], [9.992, 5.937, 12.428], [9.202, 10.196, 5.426], [4.625, 0.424, 10.272], [0.176, 9.542, 5.757], [4.058, 5.539, 11.762], [9.549, 5.746, 5.677], [1.397, 3.593, 11.227], [8.587, 9.344, 14.461], [5.148, 8.707, 5.786], [6.307, 1.23, 8.219], [0.181, 9.492, 7.371], [0.438, 0.778, 12.625], [4.379, 9.463, 17.976], [9.662, 8.474, 9.62], [4.252, 6.716, 10.565], [7.266, 5.4, 9.097], [5.132, 10.328, 6.042], [0.114, 7.371, 11.893], [1.743, 5.409, 5.842], [5.978, 4.854, 8.284], [2.9, 4.38, 11.425], [0.517, 6.892, 7.649], [3.421, 1.333, 9.508], [5.209, 0.227, 13.384], [0.481, 6.482, 6.075], [0.49, 7.967, 5.289], [2.345, 2.781, 5.357], [3.814, 0.568, 5.497], [4.917, 9.214, 10.107], [1.499, 8.391, 9.625], [0.26, 4.742, 11.57], [2.765, 4.144, 6.212], [6.256, 7.944, 6.717], [7.65, 4.338, 10.267], [5.097, 9.107, 13.65], [8.501, 5.274, 7.954], [5.698, 5.096, 11.895], [6.557, 0.323, 5.379], [7.849, 10.387, 6.31], [8.112, 10.244, 13.166], [0.694, 9.968, 11.604], [1.267, 0.123, 5.185], [1.323, 2.966, 9.7], [5.297, 0.058, 7.668], [2.272, 2.344, 8.527], [1.971, 1.234, 7.398], [5.749, 4.013, 6.893], [7.004, 6.656, 6.098], [0.332, 8.585, 10.813], [10.023, 2.233, 23.38], [4.593, 7.488, 19.72], [1.95, 4.072, 19.933], [0.607, 5.825, 19.688], [9.911, 0.591, 19.878], [3.625, 3.981, 23.807], [2.183, 7.48, 22.285], [4.774, 5.73, 23.373], [3.144, 3.916, 18.2], [9.615, 2.246, 18.002], [6.406, 6.827, 14.779], [10.021, 5.732, 23.389], [6.023, 5.731, 21.788], [6.065, 0.48, 23.754], [0.467, 2.253, 19.667], [1.954, 7.459, 20.121], [8.874, 7.483, 23.815], [9.674, 5.822, 18.18], [8.877, 0.489, 23.815], [1.907, 0.508, 20.209], [8.874, 3.98, 23.81], [4.772, 9.227, 23.379], [0.391, 9.269, 19.738], [0.773, 9.225, 21.803], [7.173, 3.94, 20.144], [8.498, 4.031, 18.337], [7.126, 5.652, 18.179], [0.816, 3.983, 23.753], [1.826, 9.307, 18.23], [5.912, 4.053, 15.534], [9.904, 4.002, 19.843], [3.301, 9.229, 21.991], [6.711, 8.472, 18.022], [0.524, 8.291, 15.373], [3.167, 7.586, 18.236], [8.552, 2.233, 21.991], [0.817, 0.482, 23.753], [7.438, 7.482, 22.282], [2.749, 4.167, 16.234], [3.625, 7.48, 23.806], [10.024, 9.231, 23.39], [5.716, 5.685, 19.611], [8.551, 9.234, 22.004], [3.297, 5.73, 21.99], [8.426, 0.56, 18.081], [0.78, 2.231, 21.798], [4.364, 2.123, 17.911], [7.141, 0.418, 19.859], [0.771, 5.735, 21.801], [3.304, 2.229, 21.997], [6.066, 3.987, 23.754], [5.832, 2.25, 19.655], [3.626, 0.478, 23.81], [5.756, 9.207, 19.644], [6.923, 0.229, 16.659], [1.824, 2.085, 18.097], [1.677, 6.127, 17.902], [7.439, 0.483, 22.287], [9.903, 7.449, 20.05], [8.55, 5.733, 22.0], [6.065, 7.477, 23.749], [8.382, 7.399, 18.576], [7.436, 3.983, 22.281], [3.128, 0.473, 18.625], [4.772, 2.23, 23.386], [4.296, 5.666, 17.955], [6.026, 2.237, 21.803], [7.117, 7.45, 20.221], [0.815, 7.482, 23.763], [6.026, 9.226, 21.796], [2.187, 3.98, 22.281], [2.188, 0.479, 22.282], [3.843, 6.233, 13.198], [9.144, 4.269, 16.277], [7.066, 2.469, 18.024], [5.878, 8.792, 16.1], [5.729, 1.991, 16.128], [7.738, 4.944, 14.801], [4.647, 3.915, 19.736], [2.538, 9.059, 14.375], [6.787, 0.67, 13.548], [4.328, 5.578, 15.489], [7.603, 3.63, 13.026], [0.118, 6.173, 16.189], [6.318, 7.528, 12.738], [3.776, 7.667, 16.176], [0.519, 2.091, 15.934], [9.19, 9.236, 18.576], [9.299, 0.791, 12.746], [4.612, 0.527, 19.984], [1.023, 2.257, 12.109]]}, "structure_after_r2SCAN": {"cell_angstrom": [10.5, 10.5, 29.0], "elements": "Si O O O O O O Si O Si O O Si O Si Si O O O O O O O Si O Si Si Si O Si O O Si O Si O O O Si Si O O O O O O Si Si O O O O O O Si Si O O O O O Si Si O O O O Si O Si O Si Hf O O Hf O O Hf Hf Hf O O Hf O O Hf O O O O O O Hf Hf O O Hf O O O O O O O O Hf O O Hf O O Hf Hf O O Hf O O O O O O Hf O Hf O O O Hf O O O Hf Hf Hf Hf O O O O O Hf Hf O O O Y Y Y O Sr O Y O Y Y O Sr O O O O", "tags": "1110101010101110100110010101011000111110100101100001110011010011010000012111122211122211212122121112111211122212212212112221211112122121212122221111111111111111111", "positions_angstrom": [[7.299, 4.618, 11.806], [9.163, 7.445, 15.897], [10.207, 5.585, 13.727], [4.388, 4.452, 6.07], [9.956, 10.287, 15.811], [7.135, 4.186, 6.003], [1.579, 0.43, 13.742], [8.097, 5.47, 6.378], [8.425, 5.967, 11.913], [2.338, 1.19, 5.814], [6.06, 1.168, 9.792], [5.652, 2.505, 7.447], [5.265, 7.675, 9.635], [6.78, 6.851, 9.894], [9.833, 8.798, 15.171], [0.326, 8.301, 8.439], [8.014, 9.553, 11.607], [5.387, 7.601, 8.048], [7.51, 8.94, 6.981], [4.563, 0.638, 11.83], [4.739, 0.517, 14.559], [2.685, 3.723, 7.782], [7.8, 0.941, 7.572], [10.104, 5.909, 12.19], [9.202, 10.196, 5.426], [4.627, 0.445, 10.21], [0.176, 9.542, 5.757], [4.09, 5.551, 11.641], [9.549, 5.746, 5.677], [1.501, 3.627, 11.094], [8.666, 9.117, 13.935], [5.148, 8.707, 5.786], [6.307, 1.23, 8.219], [0.181, 9.492, 7.371], [0.684, 0.83, 12.509], [4.783, 9.324, 17.512], [9.64, 8.452, 9.568], [4.238, 6.709, 10.443], [7.265, 5.394, 9.1], [5.132, 10.328, 6.042], [0.151, 7.422, 11.8], [1.743, 5.409, 5.842], [5.978, 4.854, 8.284], [3.009, 4.338, 11.197], [0.517, 6.892, 7.649], [3.429, 1.361, 9.473], [5.417, 0.146, 13.147], [0.481, 6.482, 6.075], [0.49, 7.967, 5.289], [2.345, 2.781, 5.357], [3.814, 0.568, 5.497], [4.91, 9.247, 10.05], [1.497, 8.437, 9.591], [0.38, 4.803, 11.274], [2.765, 4.144, 6.212], [6.256, 7.944, 6.717], [7.602, 4.294, 10.236], [5.474, 9.029, 13.155], [8.501, 5.274, 7.954], [5.701, 5.1, 11.845], [6.557, 0.323, 5.379], [7.849, 10.387, 6.31], [8.36, 10.424, 12.895], [0.662, 10.078, 11.415], [1.267, 0.123, 5.185], [1.26, 2.907, 9.633], [5.297, 0.058, 7.668], [2.272, 2.344, 8.527], [1.971, 1.234, 7.398], [5.749, 4.013, 6.893], [7.004, 6.656, 6.098], [0.304, 8.649, 10.748], [10.462, 2.113, 22.839], [5.03, 7.359, 19.215], [2.389, 3.972, 19.386], [1.0, 5.709, 19.182], [10.314, 0.409, 19.394], [4.065, 3.862, 23.265], [2.622, 7.361, 21.744], [5.213, 5.61, 22.832], [3.531, 3.764, 17.697], [9.99, 2.043, 17.526], [6.621, 6.871, 14.408], [10.461, 5.612, 22.847], [6.462, 5.611, 21.247], [6.504, 0.36, 23.213], [0.87, 2.062, 19.16], [2.368, 7.376, 19.613], [9.313, 7.364, 23.274], [10.052, 5.674, 17.711], [9.316, 0.369, 23.274], [2.333, 0.404, 19.664], [9.314, 3.861, 23.269], [5.211, 9.108, 22.837], [0.823, 9.128, 19.21], [1.212, 9.106, 21.262], [7.598, 3.85, 19.598], [8.931, 3.86, 17.885], [7.509, 5.511, 17.532], [1.256, 3.864, 23.212], [2.234, 9.224, 17.694], [6.066, 4.067, 15.268], [10.356, 3.84, 19.346], [3.74, 9.109, 21.45], [7.161, 8.436, 17.505], [0.744, 8.102, 14.77], [3.54, 7.489, 17.792], [8.992, 2.114, 21.45], [1.256, 0.362, 23.212], [7.878, 7.363, 21.74], [2.822, 4.168, 15.801], [4.064, 7.36, 23.264], [10.463, 9.112, 22.849], [6.131, 5.568, 19.052], [8.991, 9.115, 21.463], [3.736, 5.611, 21.448], [8.803, 0.36, 17.535], [1.219, 2.112, 21.256], [4.756, 2.017, 17.376], [7.562, 0.286, 19.319], [1.21, 5.615, 21.26], [3.743, 2.11, 21.455], [6.505, 3.867, 23.212], [6.238, 2.128, 19.126], [4.065, 0.359, 23.268], [6.166, 9.098, 19.137], [7.274, 0.148, 16.163], [2.215, 1.966, 17.571], [2.014, 6.147, 17.429], [7.879, 0.364, 21.746], [10.306, 7.332, 19.543], [8.99, 5.614, 21.459], [6.504, 7.357, 23.208], [8.793, 7.284, 18.055], [7.876, 3.864, 21.74], [3.538, 0.367, 18.077], [5.211, 2.111, 22.844], [4.614, 5.57, 17.459], [6.465, 2.117, 21.262], [7.536, 7.289, 19.664], [1.255, 7.363, 23.222], [6.465, 9.107, 21.255], [2.627, 3.86, 21.739], [2.628, 0.36, 21.741], [3.617, 6.182, 13.029], [9.567, 4.077, 15.873], [7.454, 2.366, 17.496], [6.068, 8.789, 15.681], [6.175, 1.943, 15.634], [7.921, 5.113, 14.877], [5.074, 3.798, 19.191], [2.824, 8.805, 13.905], [6.966, 0.746, 13.293], [4.494, 5.544, 15.055], [7.721, 3.76, 13.033], [0.568, 5.953, 15.738], [7.134, 7.772, 12.467], [4.021, 7.613, 15.717], [0.839, 2.115, 15.463], [9.699, 9.069, 17.954], [9.584, 0.982, 12.881], [5.024, 0.43, 19.445], [1.189, 2.357, 12.073]]}, "run_times": ["melt and quench of 2 cells with the learned potential PET-MAD, 64 runs (163 atoms): 2,223 to 6,086 s each on 4 vCPUs (AMD EPYC, Intel Xeon).", "r²SCAN relaxation, 128 runs (163 atoms): 107 to 1,267 s each on 16 vCPUs (AMD EPYC, Intel Xeon).", "HSE06 single point, 4 runs (163 atoms): 440 to 743 s each on 16 vCPUs (AMD EPYC)."]}